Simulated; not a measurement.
{"formula": "Li4AsF", "space_group": "Cmc2_1", "property": "band gap", "method": {"name": "HSE06, without phonons or spin–orbit coupling, but for the values that name the coupling", "program": "dft", "known_error": "In our tests on 150 semiconductors to which it gave 1 to 4 eV, HSE06 missed the measured gap by 0.3 eV on average, and was up to about 1 eV too narrow in ionic ones."}, "notes": ["HSE06's band edges were sought on its k-mesh, at points where the ground state's bands lie at or near their edges, and where its own levels pointed to a narrower gap. So a place that symmetry doesn't fix is usually taken from those bands, and is only rough.", "Coordinates of k are in the reciprocal axes of the conventional cell."], "structure": {"cell": {"a": 4.317, "b": 13.505, "c": 5.404}, "sites": [["Li", "4a", 0, 0.0322, 0], ["Li", "4a", 0, 0.1779, 0.4019], ["Li", "4a", 0, 0.2017, 0.8941], ["Li", "4a", 0, 0.4272, 0.1644], ["As", "4a", 0, 0.3638, 0.6492], ["F", "4a", 0, 0.0864, 0.6712]], "relaxed_in": "r²SCAN", "starting_structure": "a calculated one from the Alexandria database"}, "values": {"band_gap_eV": 2.59, "gap_type": "indirect", "valence_top_at": "zone-boundary point k = (0, 1, 0)", "conduction_bottom_at": "Γ", "least_direct_gap_eV": 2.79, "least_direct_gap_at": "near k = (0, 0.17, 0)", "band_gap_with_spin_orbit_eV": 2.59}, "ground_state": {"method": "r²SCAN", "program": "dft", "energy_above_hull_meV_per_atom": 55, "band_gap_eV": 2.36, "magnetic_order": "none"}, "notes_on_the_results": {"notes": ["Spin–orbit coupling doesn't change the gap in r²SCAN on this structure, and so is taken not to change HSE06's."]}, "run_times": {"this_property": ["HSE06 single point with band energies (12 atoms, 72 k-points, bands at 2 k-points): 24 s on 16 vCPUs (Intel Xeon).", "r²SCAN+SOC single point with band energies (12 atoms, 72 k-points, with a search for the band edges over many further k-points): 29 s on 16 vCPUs (Intel Xeon).", "Together these used 14 vCPU-minutes.", "Of these, the runs added for a study of the band edges with spin–orbit coupling (methods run: r²SCAN+SOC) used 7.7 vCPU-minutes.", "A calculation may also rest on runs that weren't added for it."]}}